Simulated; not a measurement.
{"formula": "SrZn3Al2", "space_group": "P6/mmm", "property": "plasma frequency and Fermi velocity", "method": {"name": "r²SCAN", "program": "The DFT code and BoltzTraP2 26.3.1", "known_error": "In our tests on 28 metals, its plasma frequencies missed the measured ones by 13% in the median and were mostly too high, most of all in the magnets Fe and FeSn, at 1.7 and 2.6 times the measured."}, "notes": ["BoltzTraP2 interpolated the bands from 171 irreducible k-points. The sums over the Fermi surface are at 300 K, without spin–orbit coupling. The plasma frequency is Drude's, unscreened. All electrons are taken to have one mean free path λ, which isn't calculated. Correlations that make electrons heavier are left out."], "structure": {"cell": {"a": 5.644, "c": 4.125}, "sites": [["Sr", "1a", 0, 0, 0], ["Zn", "3g", 0.5, 0, 0.5], ["Al", "2c", "1/3", "2/3", 0]], "relaxed_in": "r²SCAN", "starting_structure": "a calculated one from the Alexandria database"}, "values": {"plasma_frequency_eV": 5.3, "rms_fermi_velocity_1e5_m_per_s": 8.52, "resistivity_times_mean_free_path_1e-16_ohm_m2": 15.7, "lowest_plasma_frequency_eV": 5.2, "highest_plasma_frequency_eV": 5.48, "resistivity_times_mean_free_path_along_best_axis_1e-16_ohm_m2": 15.4, "resistivity_times_mean_free_path_along_worst_axis_1e-16_ohm_m2": 15.9}, "ground_state": {"method": "r²SCAN", "program": "dft", "energy_above_hull_meV_per_atom": 105, "magnetic_order": "none"}, "notes_on_the_results": {"notes": ["The plasma frequency is 5.20 eV in the ab plane and 5.48 along c, with a root mean square of 5.30. On their own k-mesh, these sums have 0.28 states per eV and atom at the Fermi level.", "The resistivity times λ is 15.9 × 10⁻¹⁶ Ω m² in the ab plane and 15.4 along c, with a harmonic mean of 15.7."]}, "run_times": {"this_property": ["r²SCAN single point with band energies, 2 runs (6 atoms, 490 k-points): 9 s (bands at 60 k-points) and 11 s (bands at 171 k-points) on 4 vCPUs (Intel Xeon).", "r²SCAN single point with band energies (6 atoms, 490 k-points, bands at 320 k-points): 9 s on 16 vCPUs (Intel Xeon).", "BoltzTraP2, band interpolation and Boltzmann transport, 2 runs (6 atoms, 5 bands): 12 s (60 irreducible k-points) and 13 s (171 irreducible k-points) on 4 vCPUs (AMD EPYC).", "Together these used 5.4 vCPU-minutes."]}}